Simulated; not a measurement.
{"formula": "Pb2(CO3)Br2", "space_group": "P4/mbm", "property": "electric field gradients and quadrupole couplings", "method": {"name": "r²SCAN", "program": "dft", "known_error": "In our tests on 74 crystals, 83 quadrupole couplings of various elements lay typically 10% from the measured ones, and within 25% four times in five, though small ones can be far off."}, "notes": ["The gradients are for atoms at rest. Vzz is the tensor's principal value of largest size. A coupling is the size of eQVzz/h, for the isotope's tabulated quadrupole moment Q (Stone, IAEA, INDC(NDS)-0833, 2021). A site's number counts its element's sites in the structure's order.", "Spin–orbit coupling is left out, which can move the gradients at and beside Pb. In our tests it moved some heavy elements' by next to nothing, and Bi's in Bi₂Se₃ by over half.", "We haven't compared a gradient at Pb with measurement, so the known error doesn't cover it.", "The remaining notes are on the crystal's structure and ground state.", "The gap in r²SCAN is typically 20 to 30% too narrow, by our tests.", "With spin–orbit coupling a gap in r²SCAN is usually too narrow, so it needn't be nearer the real one than the gap without."], "caution": "Some of these results are doubtful; see the notes after them.", "structure": {"cell": {"a": 8.369, "c": 9.151}, "sites": [["Pb", "8k", 0.162, 0.662, 0.2498], ["C", "4g", 0.3243, 0.8243, 0], ["O", "4g", 0.2139, 0.7139, 0], ["O", "8k", 0.3735, 0.8735, 0.1243], ["Br", "4e", 0, 0, 0.2314], ["Br", "4h", 0.3485, 0.8485, 0.5]], "relaxed_in": "r²SCAN", "starting_structure": "a measured one from the Crystallography Open Database"}, "values": {"sites": {"Pb": {"Vzz_1e21_V_per_m2": -19.7, "asymmetry": 0.22}, "C": {"Vzz_1e21_V_per_m2": 2.85, "asymmetry": 0.21}, "O1": {"Vzz_1e21_V_per_m2": 10.6, "asymmetry": 0.12, "isotope": "17O", "quadrupole_coupling_size_MHz": 6.53, "highest_NQR_line_MHz": 1.95}, "O2": {"Vzz_1e21_V_per_m2": 11.9, "asymmetry": 0.98, "isotope": "17O", "quadrupole_coupling_size_MHz": 7.34, "highest_NQR_line_MHz": 1.95}, "Br1": {"Vzz_1e21_V_per_m2": -20.1, "asymmetry": 0.0, "Vzz_axis": "along c", "isotope": "79Br", "quadrupole_coupling_size_MHz": 150, "highest_NQR_line_MHz": 75.0}, "Br2": {"Vzz_1e21_V_per_m2": -7.65, "asymmetry": 0.66, "Vzz_axis": "at right angles to c", "isotope": "79Br", "quadrupole_coupling_size_MHz": 57.1, "highest_NQR_line_MHz": 30.5}}}, "ground_state": {"method": "r²SCAN", "program": "dft", "energy_above_hull_meV_per_atom": 0, "magnetic_order": "none"}, "notes_on_the_results": {"notes": ["By Löwdin's projections, Br1's p orbital along the axis of Vzz holds 1.95 electrons, and the two across it 1.74 each on average; Br2's p orbital along the axis of Vzz holds 1.88 electrons, and the two across it 1.79 each on average. These counts move charge from anions to cations, so they compare only between sites with like neighbours, and to about 0.03 electron. In our tests such counts followed large changes of a gradient, but not always those of about 10%.", "Where the asymmetry is near 1, Vzz's sign and axis say little."]}, "run_times": {"this_property": ["r²SCAN single point with electric field gradients (32 atoms, 64 k-points): 12 s on 16 vCPUs (AMD EPYC).", "r²SCAN single point (32 atoms, 64 k-points): 16 s on 16 vCPUs (AMD EPYC).", "Together these used 7.5 vCPU-minutes."]}}